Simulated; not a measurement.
{"formula": "Ti8Ga2C3N3", "space_group": "P-3m1", "property": "plasma frequency and Fermi velocity", "method": {"name": "r²SCAN", "program": "The DFT code and BoltzTraP2 26.3.1", "known_error": "In our tests on 28 metals, its plasma frequencies missed the measured ones by 13% in the median and were mostly too high, most of all in the magnets Fe and FeSn, at 1.7 and 2.6 times the measured."}, "notes": ["BoltzTraP2 interpolated the bands from 2555 irreducible k-points. The sums over the Fermi surface are at 300 K, without spin–orbit coupling. The plasma frequency is Drude's, unscreened. All electrons are taken to have one mean free path λ, which isn't calculated. Correlations that make electrons heavier are left out."], "values": {"plasma_frequency_eV": 2.31, "rms_fermi_velocity_1e5_m_per_s": 2.68, "resistivity_times_mean_free_path_1e-16_ohm_m2": 26.4, "lowest_plasma_frequency_eV": 1.62, "highest_plasma_frequency_eV": 2.58, "resistivity_times_mean_free_path_along_best_axis_1e-16_ohm_m2": 21.2, "resistivity_times_mean_free_path_along_worst_axis_1e-16_ohm_m2": 52.6}, "structure": {"cell": {"a": 3.042, "c": 23.049}, "sites": [["Ti", "2c", 0, 0, 0.1571], ["Ti", "2c", 0, 0, 0.3463], ["Ti", "2d", "1/3", "2/3", 0.0523], ["Ti", "2d", "1/3", "2/3", 0.4463], ["Ga", "2d", "1/3", "2/3", 0.2526], ["C", "1a", 0, 0, 0], ["C", "2d", "1/3", "2/3", 0.8891], ["N", "1b", 0, 0, 0.5], ["N", "2d", "1/3", "2/3", 0.6057]], "relaxed_in": "r²SCAN", "starting_structure": "a calculated one from the Open Quantum Materials Database"}, "ground_state": {"method": "r²SCAN", "program": "dft", "energy_above_hull_meV_per_atom": 15, "magnetic_order": "none"}, "notes_on_the_results": {"notes": ["The plasma frequency is 2.58 eV in the ab plane and 1.62 along c, with a root mean square of 2.31. On their own k-mesh, these sums have 0.33 states per eV and atom at the Fermi level.", "The resistivity times λ is 21.2 × 10⁻¹⁶ Ω m² in the ab plane and 52.6 along c, with a harmonic mean of 26.4."]}, "run_times": {"this_property": ["r²SCAN single point with band energies, 10 runs (16 atoms, 338 k-points): from 9 s (bands at 54 k-points) to 35 s (bands at 1,278 k-points) on 16 vCPUs (AMD EPYC), summing to 3.9 min.", "BoltzTraP2, band interpolation and Boltzmann transport, 5 runs (16 atoms, 7 bands): from 3 s (54 irreducible k-points) to 42 s (2,555 irreducible k-points) on 4 vCPUs (AMD EPYC), summing to 61 s.", "Together these used 67 vCPU-minutes."]}}